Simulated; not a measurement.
{"property": "XPS core-level shifts at a defect", "host": "hafnon, HfSiO₄", "formula": "HfSiO4", "space_group": "I4_1/amd", "defect": "P on a site of Si next to a vacancy of O", "symbol": "P_Si–v_O(-3)", "charge": -3, "series": ["Core-level shifts of P in hafnon, HfSiO₄", "Core-level shifts of the host's atoms around a guest on a site of Si next to a vacancy of O in hafnon, HfSiO₄"], "method": "Every value is calculated by DFT, and not measured, in the plane-wave PAW program VASP 6.6.1. The cell has 180 sites, on a lattice from r²SCAN in our DFT code, with one mean-value k-point, a cutoff of 410 eV and the PAW files Hf_sv_GW, O, P_GW and Si_GW. The start is the lowest state of this charge in an earlier search of many sites, shapes and spins, in r²SCAN and HSE06. Its relaxation is in the meta-GGA r²SCAN, as a closed shell. That state's bonds, charges and core levels are used to choose at most three atoms, within 5.5 Å of the defect. On that structure, r²SCAN, the screened hybrid HSE06 and the GGA PBEsol give each one's binding energy as the difference of two total energies (ΔSCF), without and with a whole core hole. Its electron leaves the cell, the valence electrons relax, and the atoms and the other core electrons are held. The hole has no spin, and there is no spin–orbit coupling. Such an energy holds a constant of the PAW file, so only its shift is given, from a reference in the same supercell. Our own code aligns each cell with the perfect one by its far atoms' core levels, and takes out the potential of a charged defect's images, as Kumagai and Oba's point charges (Phys. Rev. B 89, 195205) in the crystal's calculated static permittivity. Bader charges are from critic2, with the smooth valence density summed in the whole density's basins, so they can differ from all-electron ones. The warm-ups start from neutral atoms' density, which in a charged cell draws a harmless warning from VASP's mixer (BRMIX).", "definitions": "A positive shift is to a higher binding energy. It's that between two peaks of one sample, with one Fermi level, in the limit of few defects. A defect that moves the Fermi level also moves all the peaks together, which isn't counted. A charged defect's own potential is counted, with no screening by free carriers or by a nearby defect of the other sign. The initial-state part is from the Kohn–Sham core level in the ground state, and the screening part is the rest, which is negative where the electrons screen the hole better than at the reference. The final state is the one that an SCF with a closed shell reached, and there are no satellites, widths or intensities. Few atoms lie beside a dilute defect, so a shift doesn't show that its peak could be seen. A small v is a vacancy.", "lab_check": "This method missed its lab check, whose mark was a mean miss of 25%. On 36 shifts of a host's atom with one or two known bonds changed, r²SCAN's mean miss was 0.63 eV, or 56% of the measured shifts' mean size (59% in HSE06 and 52% in PBEsol). Of the 34 that were measured at 0.3 eV or more, it gave 33 the right sign and 1 almost no shift, but it gave the smaller shift of Si–H in silicon the wrong sign. All are lines of O, C, Si, Ge or As, so no metal's line was checked, and none was measured at a lone defect in a bulk crystal. They are of the same bond at a surface, at an interface or in a film, where its strain, screening and charge differ. Our shift was too large in 13 of the 14 where our defect was charged (mostly O–H), and too small in 15 of the 22 where it was neutral. On 6 shifts between two forms of a guest, mostly in heavily doped or implanted samples, r²SCAN's mean miss was 2.55 eV (89%), with every sign right. Most of that miss is from two shifts in SiO₂ between forms of opposite charge, which it made about 2.5 times too large.", "known_error": "In our tests in r²SCAN, a cell about twice as large moved 35 shifts at 16 charged defects by a mean 0.02 eV (1.5% of their mean size) and at most 0.08, and 12 shifts at 6 neutral ones by a mean 0.04 eV (6%) and at most 0.15, at a deep defect in silicon. A cutoff of 600 eV with harder PAW files for the light elements moved 20 shifts by a mean 0.01 eV (0.7%). Like atoms' core levels in the perfect cells differ by up to 0.04 eV, and mostly by under 0.01, so a shift of under 0.1 eV means little. Searching 61 defects again, with three times the random moves, found a lower state at 7 of their 183 stable charges (4%).", "notes": ["In our tests on a few gas molecules, the frozen core of this PAW file for P made P 2p shifts about 8% larger than all-electron ΔSCF's in PySCF.", "In our tests on a few gas molecules, this PAW file for Hf, with its frozen core, made Hf 4f shifts from the HfO₂ molecule's line about 0.3 eV (19%) larger than all-electron ΔSCF's in PySCF."], "lines": [{"line": "P 2p", "atom": "P1", "which": "the defect's own P", "neighbours_in_r²SCAN": "1 O at 1.71 Å and 2 Hf at 2.42 to 2.56 Å", "Bader_charge_in_r²SCAN_e": -0.04, "against": "the line of P_Si(+1) in the same crystal", "shift_eV": {"r²SCAN": -7.8, "HSE06": -7.87, "PBEsol": -7.16}, "agreement_between_methods": "The three methods agree on the sign. They span 0.71 eV, or 9% of their mean size.", "parts_in_r²SCAN_eV": {"initial_state": -6.43, "screening": -1.37}, "alignment_and_images_included_in_r²SCAN_eV": -1.11, "reference_sites_in_r²SCAN": [{"neighbours": "4 O at 1.54 Å", "Bader_charge_e": 3.75}]}, {"line": "O 1s", "atom": "O2", "which": "the O whose bonds the defect changes most, or one of several such, which is on or near a site of its own, 1.5 Å from the nearest part of the defect", "neighbours_in_r²SCAN": "1 P at 1.71 Å and 2 Hf at 2.14 to 2.31 Å", "Bader_charge_in_r²SCAN_e": -1.39, "against": "the line of O in the perfect crystal", "shift_eV": {"r²SCAN": -1.43, "HSE06": -1.49, "PBEsol": -1.36}, "agreement_between_methods": "The three methods agree on the sign. They span 0.13 eV, or 9% of their mean size.", "parts_in_r²SCAN_eV": {"initial_state": -0.8, "screening": -0.63}, "alignment_and_images_included_in_r²SCAN_eV": -0.83, "reference_sites_in_r²SCAN": [{"neighbours": "1 Si at 1.62 Å and 2 Hf at 2.12 to 2.26 Å", "Bader_charge_e": -1.48}]}, {"line": "Hf 4f", "atom": "Hf5", "which": "the Hf whose bonds the defect changes most, or one of several such, which is on or near a site of its own, 2.4 Å from the nearest part of the defect", "neighbours_in_r²SCAN": "7 O at 2.15 to 2.44 Å and 1 P at 2.42 Å", "Bader_charge_in_r²SCAN_e": 2.44, "against": "the line of Hf in the perfect crystal", "note": "With the hole the far atoms feel only part of the charge that they do of a hole in the perfect crystal (75% in PBEsol). So some charge may have fallen towards that hole, or another final state may lie close by, and this shift is less sure.", "shift_eV": {"r²SCAN": -2.32, "HSE06": -2.36, "PBEsol": -2.16}, "agreement_between_methods": "The three methods agree on the sign. They span 0.20 eV, or 9% of their mean size.", "parts_in_r²SCAN_eV": {"initial_state": -1.62, "screening": -0.7}, "alignment_and_images_included_in_r²SCAN_eV": -0.8, "reference_sites_in_r²SCAN": [{"neighbours": "8 O at 2.12 to 2.26 Å", "Bader_charge_e": 2.74}]}], "structure_in_r²SCAN": {"shape": "One P lies 0.77 Å from a 3-fold site of O, with 1 O at 1.71 Å and 2 Hf at 2.42 to 2.56 Å. A 4-fold site of Si is empty, 1.19 Å from the P.", "largest_force_eV_per_Å": 0.02, "triplet_above_the_closed_shell_at_this_structure_and_k_point_eV": 1.51, "nearest_and_most_shifted_atoms": {"columns": "atom, x, y and z (Å from the defect's middle), Bader charge (e), and initial-state shift (eV; Hf 4f, O 1s, P 2p and Si 2p) from its own site in the perfect crystal, or for one of the defect's own atoms from its reference", "rows": ["P1 0.201 -0.514 -0.224 -0.04 -6.43", "O2 0.983 0.206 1.115 -1.39 -0.80", "O3 -1.501 0.551 1.442 -1.18 -2.45", "O4 -0.185 1.910 -0.934 -1.18 -2.63", "Hf5 -0.166 -2.717 -1.152 +2.44 -1.62", "Hf6 -0.165 0.633 -2.484 +2.54 -1.76", "Hf7 -0.300 0.484 3.012 +2.70 -1.23", "O8 1.077 -3.105 0.760 -1.50 -1.06", "O9 3.200 -0.726 -0.227 -1.49 -0.76", "O10 -0.197 -1.530 -3.045 -1.51 -0.91", "O11 1.972 0.594 -2.420 -1.49 -0.95", "Si12 -0.198 -2.856 1.728 +3.18 -0.84", "O13 -1.450 -2.977 0.705 -1.50 -0.95", "O14 -0.205 -1.629 2.793 -1.48 -0.86", "O15 1.921 -2.884 -1.658 -1.50 -0.85", "Si16 3.118 0.509 -1.282 +3.18 -0.73", "Hf17 -3.407 0.523 1.749 +2.67 -1.40", "Hf18 -0.200 3.777 -1.305 +2.66 -1.63", "O19 1.048 0.514 -4.704 -1.50 -1.15"]}, "references": {"P_Si(+1)": "One P lies on a 4-fold site of Si, with 4 O at 1.54 Å."}, "primitive_cell_Å": ["3.2906 3.2906 2.9854", "-3.2906 -3.2906 2.9854", "3.2906 -3.2906 -2.9854"], "supercell_matrix": [[3, 1, 1], [-1, 0, 2], [-2, -3, -2]], "nearest_image_Å": 13.7}, "run_times": ["r²SCAN relaxation in VASP, with core levels and a triplet's single point, 2 runs (179 to 180 atoms): 1,353 to 1,630 s each on 16 vCPUs (AMD EPYC, Intel Xeon).", "r²SCAN relaxation of the perfect cell in VASP, with core levels (180 atoms): 632 s on 16 vCPUs (AMD EPYC).", "r²SCAN single point in VASP, and its Bader charges in critic2, 3 runs (179 to 180 atoms): 310 to 416 s each on 16 vCPUs (AMD EPYC, Intel Xeon).", "r²SCAN single points without a core hole and with each, in VASP, from a semilocal warm-up, 4 runs (179 to 180 atoms): 908 to 1,584 s each on 16 vCPUs (AMD EPYC, Intel Xeon).", "HSE06 single point without a core hole, in VASP, from a semilocal warm-up, 3 runs (179 to 180 atoms): 2,347 to 2,884 s each on 16 vCPUs (AMD EPYC, Intel Xeon).", "HSE06 single point with a core hole, in VASP, from a semilocal warm-up, 6 runs (179 to 180 atoms): 2,060 to 3,125 s each on 16 vCPUs (AMD EPYC).", "PBEsol single points without a core hole and with each, in VASP, from a semilocal warm-up, 4 runs (179 to 180 atoms): 298 to 926 s each on 16 vCPUs (AMD EPYC, Intel Xeon).", "PBEsol single point without a core hole, in VASP, from a semilocal warm-up (180 atoms): 259 s on 16 vCPUs (AMD EPYC)."]}